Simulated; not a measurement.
{"material": "Ga(010) on AlF₃(11−20) (rhombohedral trifluoride structure)", "family": "metal films on oxides and halides", "design": {"metal": "Ga(010)", "substrate": "AlF3(11-20)"}, "interface": "Ga(010) on AlF₃(11−20) (rhombohedral trifluoride structure)", "metal_structure": "α-gallium", "model": "A clean film on a clean face, at 0 K. It is strained to a common cell with at least six of its atoms to a layer, and never to a smaller one or a multiple of that, even where the two lattices match, so it usually meets the face at many different sites. The work of adhesion is the work to part them, or twice the metal's surface energy if that is less. The contact angle follows from it by the Young–Dupré equation.", "method": "r²SCAN+rVV10 with PAW at 450 eV, in the DFT code. The learned potential PET-MAD searched for the face's reconstruction and the film's placing, and DFT relaxed the lowest that it found, with the ceramic's lower half held and the film's outer layers rigid. There is no dipole correction. Each material's crystal and surface energy, and an insulator's band edges, were calculated once beforehand, and aren't among this design's timed runs.", "check_against_measurements": {"summary": "The work of adhesion was compared with published wetting, mostly read at second hand (Harding 1970, Ogino 1973, Li 1992, Gladkikh 2015, and others). Nearly all is of liquid drops, whose works were divided by 0.78, the median ratio of the liquids' measured tensions to the calculated surface energies. On 46 pairs, changes were 0.73 J/m² off, against 0.84 for predicting none, but changes of substrate alone were no better than predicting none, and Fe, Co and Ni on silica came out about 1 J/m² too low. So the least change is supported only for a change of metal. A single contact angle, fitted to all pairs, does better, at 0.60. Pairs that reacted in the laboratory were left out, though some are allowed here, such as Ti on MgO. The angle was not scored, and the height and the barrier are unchecked. Three pairs that were found later, on Y₂O₃ and BaTiO₃, were missed by 0.4 to 0.6 J/m², and leave those figures nearly as they are. Only 16 of the listed crystals were compared, so the rest are unchecked, as are films of Sb, Bi and compounds.", "properties": {"work of adhesion": {"bar": "missed, with an error in a change of 0.73 J/m² where at most 0.45 was allowed, and 73% of signs right where 80% were needed", "least_change_taken_as_resolved": "0.8 J/m²"}}, "failed": {"a work of adhesion's change between two substrates": "an error in a change of 0.68 J/m², against a bar of 0.45 and 0.60 for predicting no change"}}, "caution": "Some of these results are doubtful; see the notes after them.", "work_of_adhesion_J_per_m2": 0.35, "work_to_part_J_per_m2": 0.35, "work_to_part_before_sides_relax_J_per_m2": 0.63, "work_to_part_by_PET_MAD_J_per_m2": 0.28, "given_back_as_sides_relax_J_per_m2": {"film": 0.05, "ceramic": 0.24}, "contact_angle_degrees": 138, "metal_surface_energy_J_per_m2": 1.32, "ceramic_surface_energy_mean_of_both_faces_J_per_m2": 1.27, "first_layer_above_highest_ceramic_atom_angstrom": 1.7, "first_layer_to_nearest_ceramic_atom": {"Ga–F": {"least_angstrom": 2.2, "mean_angstrom": 2.85, "film_atoms": 14, "film_atoms_near_the_least": 4, "near_means_within_angstrom": 0.35}, "Ga–Al": {"least_angstrom": 2.75, "mean_angstrom": 3.7, "film_atoms": 14, "film_atoms_near_the_least": 2, "near_means_within_angstrom": 0.35}}, "in_the_top_angstrom_of_a_cell_of_the_bare_face": "3 F", "area_angstrom2": 138.5, "film_principal_strains": [0.0356, -0.0462], "angle_as_laid_between_film_shortest_in_plane_bond_and_face_shortest_repeat_degrees": 31.0, "k_mesh": [3, 2, 1], "electron_barrier_with_HSE06_edges_eV": 2.49, "ceramic_HSE06_gap_on_its_mesh_eV": 10.71, "barrier_range_over_the_middle_atoms_eV": 0.86, "barrier_definition": "The bulk's HSE06 conduction edge, lined up on the electrostatic potential at the slab's middle atoms, less the slab's r²SCAN+rVV10 Fermi level. The range is the span of those atoms' line-ups. That span is between single sites of a thin, relaxed slab, and isn't the mean's error. In 173 test designs the innermost atoms alone moved the mean by at most about 0.25 eV.", "bulk_HSE06_and_r2SCAN_edges_seconds_on_16_CPUs": 45, "crystals": ["AlF₃ is indexed in R-3c, with a = 4.802 Å, c = 12.491 Å, as DFT relaxed it. It started from the Crystallography Open Database's entry 1000467, which PET-MAD relaxed first.", "Ga is indexed in Cmce, with a = 4.461 Å, b = 7.564 Å, c = 4.491 Å, as DFT relaxed it."], "structure_relaxed_by_PET_MAD": {"cell_angstrom": [[0.568, 9.988, 0.0], [-13.867, 0.0, 0.0], [0.0, 0.0, 32.412]], "elements": ["F", "F", "F", "F", "F", "F", "F", "F", "F", "F", "F", "F", "Al", "Al", "Al", "Al", "Al", "Al", "Al", "Al", "F", "F", "F", "F", "F", "F", "F", "F", "F", "F", "F", "F", "F", "F", "F", "F", "F", "F", "F", "F", "F", "F", "F", "F", "Al", "Al", "Al", "Al", "Al", "Al", "Al", "Al", "F", "F", "F", "F", "F", "F", "F", "F", "F", "F", "F", "F", "F", "F", "F", "F", "F", "F", "F", "F", "F", "F", "F", "F", "Al", "Al", "Al", "Al", "Al", "Al", "Al", "Al", "F", "F", "F", "F", "F", "F", "F", "F", "F", "F", "F", "F", "F", "F", "F", "F", "F", "F", "F", "F", "F", "F", "F", "F", "Al", "Al", "Al", "Al", "Al", "Al", "Al", "Al", "F", "F", "F", "F", "F", "F", "F", "F", "F", "F", "F", "F", "Ga", "Ga", "Ga", "Ga", "Ga", "Ga", "Ga", "Ga", "Ga", "Ga", "Ga", "Ga", "Ga", "Ga", "Ga", "Ga", "Ga", "Ga", "Ga", "Ga", "Ga", "Ga", "Ga", "Ga", "Ga", "Ga", "Ga", "Ga", "Ga", "Ga", "Ga", "Ga", "Ga", "Ga", "Ga", "Ga", "Ga", "Ga", "Ga", "Ga", "Ga", "Ga", "Ga", "Ga", "Ga", "Ga", "Ga", "Ga", "Ga", "Ga", "Ga", "Ga", "Ga", "Ga", "Ga", "Ga", "Ga", "Ga", "Ga", "Ga", "Ga", "Ga", "Ga", "Ga", "Ga", "Ga", "Ga", "Ga", "Ga", "Ga", "Ga", "Ga", "Ga", "Ga", "Ga", "Ga", "Ga", "Ga", "Ga", "Ga", "Ga", "Ga", "Ga", "Ga"], "positions_angstrom": [[-3.936, 0.872, 5.5], [-10.87, 0.872, 5.5], [-3.652, 5.867, 5.5], [-10.586, 5.867, 5.5], [-6.182, 4.122, 5.5], [-13.116, 4.122, 5.5], [-5.899, 9.116, 5.5], [-12.832, 9.116, 5.5], [-1.734, 0.0, 6.392], [-8.668, 0.0, 6.392], [-1.45, 4.994, 6.392], [-8.384, 4.994, 6.392], [-13.287, 9.931, 6.85], [-6.354, 9.931, 6.85], [-13.571, 4.937, 6.85], [-6.637, 4.937, 6.85], [-3.481, 0.057, 6.85], [-10.415, 0.057, 6.85], [-3.197, 5.051, 6.85], [-10.131, 5.051, 6.85], [-4.633, 9.988, 7.476], [-11.567, 9.988, 7.476], [-4.917, 4.994, 7.476], [-11.851, 4.994, 7.476], [-0.208, 1.531, 7.646], [-7.142, 1.531, 7.646], [0.076, 6.525, 7.646], [-6.858, 6.525, 7.646], [-2.976, 3.464, 7.646], [-9.909, 3.464, 7.646], [-2.692, 8.458, 7.646], [-9.626, 8.458, 7.646], [-0.15, 3.963, 8.249], [-7.084, 3.963, 8.249], [0.134, 8.958, 8.249], [-6.8, 8.958, 8.249], [-3.035, 1.031, 8.248], [-9.968, 1.031, 8.248], [-2.751, 6.025, 8.248], [-9.685, 6.025, 8.248], [-5.059, 2.497, 8.707], [-11.992, 2.497, 8.707], [-4.775, 7.491, 8.707], [-11.709, 7.491, 8.707], [-3.332, 2.525, 9.167], [-10.266, 2.525, 9.167], [-3.048, 7.519, 9.167], [-9.982, 7.519, 9.167], [-13.719, 2.47, 9.167], [-6.786, 2.47, 9.167], [-13.436, 7.464, 9.167], [-6.502, 7.464, 9.167], [-1.592, 2.497, 9.636], [-8.526, 2.497, 9.636], [-1.308, 7.491, 9.636], [-8.242, 7.491, 9.636], [-6.526, 0.996, 10.129], [-13.46, 0.996, 10.129], [-6.243, 5.99, 10.129], [-13.176, 5.99, 10.129], [-3.591, 3.998, 10.129], [-10.524, 3.998, 10.129], [-3.307, 8.993, 10.129], [-10.241, 8.993, 10.129], [-3.717, 1.541, 10.66], [-10.642, 1.529, 10.668], [-3.431, 6.533, 10.665], [-10.362, 6.54, 10.669], [-6.407, 3.446, 10.668], [-13.339, 3.452, 10.667], [-6.132, 8.46, 10.67], [-13.056, 8.444, 10.663], [-1.164, 9.99, 11.119], [-8.096, 9.999, 11.179], [-1.446, 4.997, 11.112], [-8.381, 5.0, 11.099], [-13.296, 9.952, 11.555], [-6.347, 9.977, 11.574], [-13.574, 4.973, 11.547], [-6.642, 4.97, 11.54], [-3.468, 0.038, 11.557], [-10.416, 0.016, 11.569], [-3.189, 5.014, 11.546], [-10.12, 5.018, 11.542], [-5.188, 0.002, 12.055], [-12.143, -0.012, 12.051], [-4.918, 4.979, 12.048], [-11.845, 4.998, 12.048], [-0.299, 1.452, 12.521], [-7.175, 1.467, 12.595], [-0.008, 6.478, 12.486], [-6.958, 6.474, 12.476], [-2.88, 3.497, 12.464], [-9.791, 3.507, 12.463], [-2.591, 8.535, 12.519], [-9.564, 8.523, 12.575], [-0.078, 4.072, 13.123], [-7.014, 4.083, 13.12], [0.211, 9.026, 13.138], [-6.691, 9.053, 13.156], [-3.101, 0.973, 13.126], [-10.08, 0.934, 13.147], [-2.816, 5.918, 13.113], [-9.752, 5.908, 13.122], [-5.058, 2.425, 13.422], [-11.998, 2.489, 13.217], [-4.762, 7.485, 13.232], [-11.7, 7.525, 13.365], [-3.302, 2.586, 13.89], [-10.284, 2.557, 13.837], [-3.052, 7.504, 13.849], [-9.966, 7.464, 13.922], [-13.703, 2.486, 13.847], [-6.798, 2.548, 13.941], [-13.444, 7.421, 13.888], [-6.478, 7.435, 13.846], [-1.564, 2.475, 14.396], [-8.559, 2.455, 14.377], [-1.325, 7.492, 14.389], [-8.209, 7.494, 14.38], [-3.67, 3.653, 15.115], [-10.744, 3.48, 15.143], [-3.552, 8.205, 15.286], [-10.402, 7.877, 15.482], [-6.373, 2.361, 15.548], [-13.185, 1.848, 15.304], [-6.007, 6.609, 15.213], [-13.048, 6.506, 15.222], [-12.596, 12.787, 17.761], [-10.891, 8.676, 18.095], [-22.363, 14.105, 17.576], [-16.566, 11.208, 17.426], [-14.824, 7.082, 17.843], [-20.663, 9.75, 17.338], [-18.482, 15.711, 18.39], [-15.172, 13.407, 17.797], [-13.466, 9.29, 17.439], [-10.964, 14.744, 18.298], [-19.153, 11.794, 18.121], [-17.42, 7.674, 17.832], [-23.221, 10.681, 17.344], [-21.518, 6.366, 17.669], [-11.878, 10.72, 19.339], [-9.804, 6.419, 19.3], [-21.555, 11.691, 19.228], [-15.634, 9.151, 19.286], [-13.442, 14.872, 19.316], [-19.903, 7.958, 19.37], [-17.44, 13.371, 19.255], [-14.382, 11.346, 19.274], [-12.552, 7.085, 19.269], [-10.117, 12.542, 19.351], [-18.134, 9.77, 19.348], [-15.962, 15.557, 19.328], [-22.358, 8.753, 19.238], [-20.247, 14.033, 19.303], [-14.587, 12.029, 21.705], [-12.85, 7.748, 21.705], [-10.544, 13.456, 21.705], [-18.631, 10.602, 21.705], [-16.893, 6.321, 21.705], [-22.674, 9.175, 21.705], [-20.368, 14.883, 21.705], [-13.139, 14.155, 21.705], [-11.401, 9.874, 21.705], [-22.964, 15.582, 21.705], [-17.182, 12.728, 21.705], [-15.445, 8.447, 21.705], [-21.226, 11.301, 21.705], [-19.488, 7.02, 21.705], [-13.718, 9.888, 23.13], [-11.413, 15.596, 23.13], [-9.675, 11.315, 23.13], [-17.762, 8.462, 23.13], [-15.456, 14.169, 23.13], [-21.805, 7.035, 23.13], [-19.5, 12.742, 23.13], [-12.27, 12.014, 23.13], [-10.532, 7.734, 23.13], [-22.095, 13.441, 23.13], [-16.314, 10.588, 23.13], [-14.576, 6.307, 23.13], [-20.357, 9.161, 23.13], [-18.051, 14.868, 23.13], [-12.566, 12.742, 25.487], [-10.828, 8.462, 25.487], [-22.39, 14.169, 25.487], [-16.609, 11.315, 25.487], [-14.871, 7.035, 25.487], [-20.652, 9.888, 25.487], [-18.347, 15.596, 25.487], [-15.161, 13.441, 25.487], [-13.423, 9.161, 25.487], [-11.118, 14.868, 25.487], [-19.204, 12.014, 25.487], [-17.466, 7.734, 25.487], [-23.247, 10.588, 25.487], [-21.509, 6.307, 25.487], [-11.697, 10.602, 26.912], [-9.959, 6.321, 26.912], [-21.521, 12.029, 26.912], [-15.74, 9.175, 26.912], [-13.435, 14.883, 26.912], [-19.783, 7.748, 26.912], [-17.478, 13.456, 26.912], [-14.292, 11.301, 26.912], [-12.554, 7.02, 26.912], [-10.249, 12.728, 26.912], [-18.335, 9.874, 26.912], [-16.03, 15.582, 26.912], [-22.378, 8.447, 26.912], [-20.073, 14.155, 26.912]]}, "structure_relaxed_by_DFT": {"cell_angstrom": [[0.568, 9.988, 0.0], [-13.867, 0.0, 0.0], [0.0, 0.0, 32.412]], "elements": ["F", "F", "F", "F", "F", "F", "F", "F", "F", "F", "F", "F", "Al", "Al", "Al", "Al", "Al", "Al", "Al", "Al", "F", "F", "F", "F", "F", "F", "F", "F", "F", "F", "F", "F", "F", "F", "F", "F", "F", "F", "F", "F", "F", "F", "F", "F", "Al", "Al", "Al", "Al", "Al", "Al", "Al", "Al", "F", "F", "F", "F", "F", "F", "F", "F", "F", "F", "F", "F", "F", "F", "F", "F", "F", "F", "F", "F", "F", "F", "F", "F", "Al", "Al", "Al", "Al", "Al", "Al", "Al", "Al", "F", "F", "F", "F", "F", "F", "F", "F", "F", "F", "F", "F", "F", "F", "F", "F", "F", "F", "F", "F", "F", "F", "F", "F", "Al", "Al", "Al", "Al", "Al", "Al", "Al", "Al", "F", "F", "F", "F", "F", "F", "F", "F", "F", "F", "F", "F", "Ga", "Ga", "Ga", "Ga", "Ga", "Ga", "Ga", "Ga", "Ga", "Ga", "Ga", "Ga", "Ga", "Ga", "Ga", "Ga", "Ga", "Ga", "Ga", "Ga", "Ga", "Ga", "Ga", "Ga", "Ga", "Ga", "Ga", "Ga", "Ga", "Ga", "Ga", "Ga", "Ga", "Ga", "Ga", "Ga", "Ga", "Ga", "Ga", "Ga", "Ga", "Ga", "Ga", "Ga", "Ga", "Ga", "Ga", "Ga", "Ga", "Ga", "Ga", "Ga", "Ga", "Ga", "Ga", "Ga", "Ga", "Ga", "Ga", "Ga", "Ga", "Ga", "Ga", "Ga", "Ga", "Ga", "Ga", "Ga", "Ga", "Ga", "Ga", "Ga", "Ga", "Ga", "Ga", "Ga", "Ga", "Ga", "Ga", "Ga", "Ga", "Ga", "Ga", "Ga"], "positions_angstrom": [[-3.936, 0.872, 5.5], [-10.87, 0.872, 5.5], [-3.652, 5.867, 5.5], [-10.586, 5.867, 5.5], [-6.182, 4.122, 5.5], [-13.116, 4.122, 5.5], [-5.899, 9.116, 5.5], [-12.832, 9.116, 5.5], [-1.734, 0.0, 6.392], [-8.668, 0.0, 6.392], [-1.45, 4.994, 6.392], [-8.384, 4.994, 6.392], [-13.287, 9.931, 6.85], [-6.354, 9.931, 6.85], [-13.571, 4.937, 6.85], [-6.637, 4.937, 6.85], [-3.481, 0.057, 6.85], [-10.415, 0.057, 6.85], [-3.197, 5.051, 6.85], [-10.131, 5.051, 6.85], [-4.633, 9.988, 7.476], [-11.567, 9.988, 7.476], [-4.917, 4.994, 7.476], [-11.851, 4.994, 7.476], [-0.208, 1.531, 7.646], [-7.142, 1.531, 7.646], [0.076, 6.525, 7.646], [-6.858, 6.525, 7.646], [-2.976, 3.464, 7.646], [-9.909, 3.464, 7.646], [-2.692, 8.458, 7.646], [-9.626, 8.458, 7.646], [-0.15, 3.963, 8.249], [-7.084, 3.963, 8.249], [0.134, 8.958, 8.249], [-6.8, 8.958, 8.249], [-3.035, 1.031, 8.248], [-9.968, 1.031, 8.248], [-2.751, 6.025, 8.248], [-9.685, 6.025, 8.248], [-5.059, 2.497, 8.707], [-11.992, 2.497, 8.707], [-4.775, 7.491, 8.707], [-11.709, 7.491, 8.707], [-3.332, 2.525, 9.167], [-10.266, 2.525, 9.167], [-3.048, 7.519, 9.167], [-9.982, 7.519, 9.167], [-13.719, 2.47, 9.167], [-6.786, 2.47, 9.167], [-13.436, 7.464, 9.167], [-6.502, 7.464, 9.167], [-1.592, 2.497, 9.636], [-8.526, 2.497, 9.636], [-1.308, 7.491, 9.636], [-8.242, 7.491, 9.636], [-6.526, 0.996, 10.129], [-13.46, 0.996, 10.129], [-6.243, 5.99, 10.129], [-13.176, 5.99, 10.129], [-3.591, 3.998, 10.129], [-10.524, 3.998, 10.129], [-3.307, 8.993, 10.129], [-10.241, 8.993, 10.129], [-3.731, 1.522, 10.613], [-10.644, 1.513, 10.624], [-3.422, 6.493, 10.633], [-10.348, 6.508, 10.639], [-6.403, 3.466, 10.633], [-13.341, 3.489, 10.637], [-6.125, 8.474, 10.633], [-13.041, 8.473, 10.612], [-1.161, 10.006, 11.103], [-8.094, 9.985, 11.128], [-1.446, 4.99, 11.136], [-8.382, 4.976, 11.085], [-13.296, 9.945, 11.588], [-6.355, 9.982, 11.588], [-13.57, 5.022, 11.587], [-6.647, 4.982, 11.554], [-3.461, 0.056, 11.585], [-10.403, 0.02, 11.589], [-3.189, 4.96, 11.588], [-10.115, 4.98, 11.575], [-5.197, 0.008, 12.028], [-12.128, -0.008, 12.03], [-4.932, 4.987, 12.029], [-11.832, 4.996, 12.036], [-0.211, 1.441, 12.585], [-7.179, 1.469, 12.594], [0.065, 6.546, 12.465], [-6.954, 6.48, 12.492], [-2.957, 3.426, 12.453], [-9.835, 3.482, 12.518], [-2.657, 8.548, 12.542], [-9.577, 8.53, 12.598], [-0.039, 4.066, 13.074], [-7.024, 4.064, 13.056], [0.176, 8.987, 13.05], [-6.717, 9.021, 13.08], [-3.079, 0.992, 13.068], [-10.018, 0.983, 13.06], [-2.844, 5.926, 13.063], [-9.723, 5.924, 13.067], [-5.094, 2.306, 13.51], [-11.968, 2.421, 13.438], [-4.79, 7.516, 13.317], [-11.67, 7.645, 13.488], [-3.345, 2.556, 14.037], [-10.236, 2.517, 13.99], [-3.073, 7.466, 13.855], [-9.966, 7.414, 13.943], [-13.693, 2.549, 13.9], [-6.783, 2.585, 13.953], [-13.424, 7.441, 14.026], [-6.51, 7.451, 13.897], [-1.54, 2.532, 14.316], [-8.49, 2.431, 14.394], [-1.365, 7.443, 14.304], [-8.232, 7.557, 14.376], [-3.711, 4.051, 14.762], [-10.544, 3.746, 15.097], [-3.555, 7.997, 15.386], [-10.353, 7.232, 15.568], [-6.385, 2.965, 15.549], [-13.243, 2.266, 15.508], [-6.116, 6.459, 15.178], [-13.082, 6.003, 14.854], [-12.899, 12.661, 17.655], [-10.923, 8.693, 17.369], [-22.506, 14.054, 17.502], [-16.78, 11.517, 16.586], [-14.853, 6.627, 16.975], [-20.763, 9.767, 16.588], [-18.542, 15.834, 18.176], [-15.286, 13.822, 16.85], [-13.363, 8.757, 16.501], [-11.0, 14.448, 18.329], [-19.268, 11.692, 17.437], [-17.255, 7.676, 17.635], [-23.305, 10.62, 16.517], [-21.569, 6.244, 17.627], [-12.622, 10.303, 18.673], [-10.03, 6.566, 18.737], [-21.711, 11.644, 18.524], [-15.09, 8.971, 18.562], [-13.496, 14.914, 18.749], [-19.788, 8.291, 18.656], [-17.491, 13.331, 18.562], [-15.1, 11.529, 18.613], [-12.634, 7.049, 18.605], [-10.459, 11.932, 18.738], [-17.689, 9.98, 18.696], [-16.033, 15.416, 18.804], [-22.387, 8.779, 18.533], [-20.15, 13.829, 18.755], [-14.663, 12.033, 21.04], [-12.925, 7.753, 21.04], [-10.62, 13.46, 21.04], [-18.706, 10.606, 21.04], [-16.968, 6.326, 21.04], [-22.749, 9.18, 21.04], [-20.444, 14.887, 21.04], [-13.215, 14.159, 21.04], [-11.477, 9.879, 21.04], [-23.039, 15.586, 21.04], [-17.258, 12.732, 21.04], [-15.52, 8.452, 21.04], [-21.301, 11.306, 21.04], [-19.563, 7.025, 21.04], [-13.794, 9.893, 22.465], [-11.488, 15.601, 22.465], [-9.751, 11.32, 22.465], [-17.837, 8.466, 22.465], [-15.532, 14.174, 22.465], [-21.88, 7.039, 22.465], [-19.575, 12.747, 22.465], [-12.346, 12.019, 22.465], [-10.608, 7.738, 22.465], [-22.17, 13.446, 22.465], [-16.389, 10.592, 22.465], [-14.651, 6.311, 22.465], [-20.432, 9.165, 22.465], [-18.127, 14.873, 22.465], [-12.641, 12.747, 24.822], [-10.903, 8.466, 24.822], [-22.465, 14.174, 24.822], [-16.684, 11.32, 24.822], [-14.946, 7.039, 24.822], [-20.728, 9.893, 24.822], [-18.422, 15.601, 24.822], [-15.236, 13.446, 24.822], [-13.498, 9.165, 24.822], [-11.193, 14.873, 24.822], [-19.279, 12.019, 24.822], [-17.542, 7.738, 24.822], [-23.322, 10.592, 24.822], [-21.585, 6.311, 24.822], [-11.772, 10.606, 26.247], [-10.034, 6.326, 26.247], [-21.596, 12.033, 26.247], [-15.815, 9.18, 26.247], [-13.51, 14.887, 26.247], [-19.859, 7.753, 26.247], [-17.553, 13.46, 26.247], [-14.367, 11.306, 26.247], [-12.629, 7.025, 26.247], [-10.324, 12.732, 26.247], [-18.41, 9.879, 26.247], [-16.105, 15.586, 26.247], [-22.454, 8.452, 26.247], [-20.148, 14.159, 26.247]]}, "notes_on_the_results": {"warnings": ["The ceramic's top, from which the height is taken, is at its highest F, and 0.33 Å above the bare face's. Of the atoms in its outer 1 Å, 4 of 12 F have risen by 0.15 to 0.33 Å and 3 of 12 F have sunk by 0.14 to 0.48 Å. The rest have kept their heights within 0.1 Å.", "Ga(010) is a costly face of α-Ga (1.32 J/m², against 0.75 for (100) by the same method), so it overstates how strongly gallium can hold."]}, "run_times": ["search of a film's placings with PET-MAD (212 atoms): 202 s on 16 vCPUs (AMD EPYC).", "r²SCAN+rVV10 relaxation of a slab, 5 runs (84 to 212 atoms): 74 to 3,657 s each on 16 vCPUs (AMD EPYC, Intel Xeon).", "r²SCAN+rVV10 levels of a slab (212 atoms): 299 s on 16 vCPUs (Intel Xeon)."]}